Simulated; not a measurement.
{"formula": "Cs3Sr2Br5Cl2", "space_group": "I4/mmm", "property": "electric field gradients and quadrupole couplings", "method": {"name": "r²SCAN+rVV10", "program": "dft", "known_error": "In our tests on 74 crystals, 83 quadrupole couplings of various elements lay typically 10% from the measured ones, and within 25% four times in five, though small ones can be far off."}, "notes": ["The gradients are for atoms at rest. Vzz is the tensor's principal value of largest size. A coupling is the size of eQVzz/h, for the isotope's tabulated quadrupole moment Q (Stone, IAEA, INDC(NDS)-0833, 2021). A site's number counts its element's sites in the structure's order.", "The remaining notes are on the crystal's structure and ground state.", "The gap of a halide in r²SCAN+rVV10 is typically 25 to 35% too narrow, by our tests."], "caution": "Some of these results are doubtful; see the notes after them.", "structure": {"cell": {"a": 5.896, "c": 28.762}, "sites": [["Cs", "2a", 0, 0, 0], ["Cs", "4e", 0, 0, 0.1827], ["Sr", "4e", 0, 0, 0.3958], ["Br", "2b", 0, 0, 0.5], ["Br", "8g", 0, 0.5, 0.0978], ["Cl", "4e", 0, 0, 0.2987]], "relaxed_in": "r²SCAN+rVV10", "starting_structure": "a calculated one from the Alexandria database"}, "values": {"sites": {"Cs1": {"Vzz_1e21_V_per_m2": 1.32, "asymmetry": 0.0, "isotope": "133Cs", "quadrupole_coupling_size_MHz": 0.109, "highest_NQR_line_MHz": 0.023}, "Cs2": {"Vzz_1e21_V_per_m2": -5.59, "asymmetry": 0.0, "isotope": "133Cs", "quadrupole_coupling_size_MHz": 0.463, "highest_NQR_line_MHz": 0.099}, "Sr": {"Vzz_1e21_V_per_m2": -2.31, "asymmetry": 0.0, "isotope": "87Sr", "quadrupole_coupling_size_MHz": 17.0, "highest_NQR_line_MHz": 2.84}, "Br1": {"Vzz_1e21_V_per_m2": 4.24, "asymmetry": 0.0, "isotope": "79Br", "quadrupole_coupling_size_MHz": 31.7, "highest_NQR_line_MHz": 15.8}, "Br2": {"Vzz_1e21_V_per_m2": 3.19, "asymmetry": 0.85, "isotope": "79Br", "quadrupole_coupling_size_MHz": 23.8, "highest_NQR_line_MHz": 13.3}, "Cl": {"Vzz_1e21_V_per_m2": 0.195, "asymmetry": 0.0, "Vzz_axis": "along c (towards a neighbouring Sr)", "isotope": "35Cl", "quadrupole_coupling_size_MHz": 0.385, "highest_NQR_line_MHz": 0.192}}}, "ground_state": {"method": "r²SCAN+rVV10", "program": "dft", "energy_above_hull_meV_per_atom": 73, "magnetic_order": "none"}, "notes_on_the_results": {"notes": ["By Löwdin's projections, Cl's p orbital along the axis of Vzz holds 1.82 electrons, and the two across it 1.87 each on average. These counts move charge from anions to cations, so they compare only between sites with like neighbours, and to about 0.03 electron. In our tests an imbalance of under 0.2 electron followed the gradient poorly.", "Where the asymmetry is near 1, Vzz's sign and axis say little."]}, "run_times": {"this_property": ["r²SCAN+rVV10 single point with electric field gradients (12 atoms, 100 k-points): 23 s on 4 vCPUs (Intel Xeon).", "r²SCAN+rVV10 single point (12 atoms, 100 k-points): 24 s on 4 vCPUs (Intel Xeon).", "Together these used 3.1 vCPU-minutes."]}}